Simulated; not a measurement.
{"formula": "C7H9N2NaO6", "space_group": "P-1", "property": "spin–orbit splittings at the band edges", "method": {"name": "r²SCAN with spin–orbit coupling", "program": "dft", "known_error": "In our tests on 11 semiconductors with no atom heavier than tellurium, r²SCAN's split-off energies were typically 5% under the measured ones (in Carrier and Wei, arXiv:cond-mat/0403409), while its gaps are usually too narrow, and its spin splittings have had only one test against measurement (Sakano et al., arXiv:1205.3005)."}, "notes": ["The bands, and so the gap, were made self-consistent with spin–orbit coupling, with no atom moved.", "The crystal has an inversion, which with time reversal keeps every level twofold, so no band's spins are split.", "Coordinates of k are in the reciprocal axes of the conventional cell.", "The remaining notes are on the crystal's structure and ground state.", "The gap in r²SCAN+rVV10 is typically 20 to 30% too narrow, by our tests."], "structure": {"cell": {"a": 6.45, "b": 6.84, "c": 11.637, "alpha": 74.85, "beta": 85.62, "gamma": 66.86}, "sites": [["Na", "2i", 0.2262, 0.0805, 0.4406], ["C", "2i", 0.2091, 0.2002, 0.9507], ["C", "2i", 0.2291, 0.0363, 0.053], ["C", "2i", 0.2475, 0.1495, 0.8397], ["C", "2i", 0.2831, 0.8182, 0.0526], ["C", "2i", 0.3053, 0.9286, 0.8367], ["C", "2i", 0.3182, 0.7702, 0.9429], ["C", "2i", 0.3674, 0.8538, 0.7242], ["O", "2i", 0.1376, 0.2894, 0.1668], ["O", "2i", 0.163, 0.7546, 0.5199], ["O", "2i", 0.2118, 0.95, 0.2582], ["O", "2i", 0.2106, 0.4521, 0.3957], ["O", "2i", 0.3972, 0.6568, 0.7291], ["O", "2i", 0.3944, 0.985, 0.6314], ["N", "2i", 0.1903, 0.0962, 0.1665], ["N", "2i", 0.222, 0.3156, 0.7387], ["H", "2i", 0.0799, 0.535, 0.3407], ["H", "2i", 0.1628, 0.3678, 0.9557], ["H", "2i", 0.1914, 0.6388, 0.4785], ["H", "2i", 0.2659, 0.6922, 0.5892], ["H", "2i", 0.2468, 0.4468, 0.7506], ["H", "2i", 0.2988, 0.6935, 0.1345], ["H", "2i", 0.3004, 0.2579, 0.668], ["H", "2i", 0.3448, 0.435, 0.347], ["H", "2i", 0.3602, 0.6041, 0.9363]], "relaxed_in": "r²SCAN+rVV10", "starting_structure": "a measured one from the Crystallography Open Database"}, "values": {"r²SCAN_gap_without_the_coupling_eV": 1.4, "r²SCAN_gap_with_the_coupling_eV": 1.4, "valence_top_at": "zone-boundary point k = (0, 0.5, 0)", "conduction_bottom_at": "near k = (0.08, 0.33, 0.25)", "valence_spin_splitting_meV": 0, "valence_spin_splitting_coefficient_α_eV_Å": 0, "conduction_spin_splitting_meV": 0, "conduction_spin_splitting_coefficient_α_eV_Å": 0}, "ground_state": {"method": "r²SCAN+rVV10", "program": "dft", "energy_above_hull_meV_per_atom": 259, "magnetic_order": "none"}, "notes_on_the_results": {"notes": ["Without the coupling, neither edge is a threefold level that lies clear of the other bands, so no split-off energy is given.", "The remaining notes are on the crystal's structure and ground state.", "Its volume ends 5% smaller than in the measured structure from which it began. The calculation leaves out thermal and zero-point expansion."]}, "run_times": {"this_property": ["r²SCAN single point, 2 runs (50 atoms): 9 s (24 k-points) and 18 s (90 k-points) on 16 vCPUs (AMD EPYC).", "r²SCAN single point with band energies, 2 runs (50 atoms, 24 k-points): 14 s (bands at 45 k-points) and 33 s (bands at 114 k-points) on 16 vCPUs (AMD EPYC).", "r²SCAN+SOC single point with band energies (50 atoms, 24 k-points, with a search for the band edges over many further k-points): 32 s on 16 vCPUs (AMD EPYC).", "Together these used 28 vCPU-minutes."]}}